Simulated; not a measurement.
{"formula": "CaSeO3", "space_group": "P2_1/m", "property": "effective masses", "method": {"name": "r²SCAN without spin–orbit coupling or phonons, as the bare bands' conductivity masses, averaged over each edge's carriers at 300 K", "program": "The DFT code and BoltzTraP2 26.3.1", "known_error": "In our tests against HSE06 with spin–orbit coupling, r²SCAN's mean masses were 8% off for the electrons of 12 semiconductors and 13% off for the holes of nine, which were mostly too light."}, "notes": ["A carrier's mass is the harmonic mean over directions.", "The distance to the next band is the least at one k-point, among the states within 0.1 eV of the edge.", "Values are capped at 50 mₑ. A heavier mass is only rough, and the interpolation's noise can make it far too light.", "Coordinates of k are in the reciprocal axes of the conventional cell.", "The remaining notes are on the crystal's structure and ground state.", "The gap in r²SCAN is typically 20 to 30% too narrow, by our tests."], "caution": "The crystal's structure or ground state is in some doubt; see the notes after the results.", "structure": {"cell": {"a": 4.283, "b": 5.368, "c": 6.437, "beta": 111.17}, "sites": [["Ca", "2e", 0.1584, 0.25, 0.3118], ["Se", "2e", 0.4135, 0.25, 0.8482], ["O", "2e", 0.0588, 0.25, 0.9069], ["O", "4f", 0.3422, 0.0066, 0.6656]], "relaxed_in": "r²SCAN", "starting_structure": "a calculated one from the Alexandria database"}, "values": {"electron_mass_mₑ": 2.0, "electron_masses_by_direction_mₑ": {"at 19° from [10−1]": 1.2, "along b": 1.9, "at 5° from [101]": 4.8}, "electron_density_of_states_mass_mₑ": 3.5, "effective_density_of_conduction_states_at_300_K_per_cm3": 1.6e+20, "conduction_bottom_at": "near k = (0.5, 0.23, 0)", "distance_to_the_next_conduction_band_eV": 0.72, "hole_mass_mₑ": 1.8, "hole_masses_by_direction_mₑ": {"along a": 0.66, "along b": 6.9, "normal to the ab plane": "over 50"}, "hole_density_of_states_mass_mₑ": 7.1, "effective_density_of_valence_states_at_300_K_per_cm3": 4.7e+20, "valence_top_at": "near k = (0.5, 0.23, 0)", "distance_to_the_next_valence_band_eV": 0.0}, "ground_state": {"method": "r²SCAN", "program": "dft", "energy_above_hull_meV_per_atom": 47, "magnetic_order": "none"}, "notes_on_the_results": {"notes": ["Holes, whose edge lies at a point near k = (0.5, 0.23, 0): 0.66 mₑ along a, 6.93 along b and 57 normal to the ab plane, with a harmonic mean of 1.78. Their density-of-states mass, with all bands and valleys, is 7.07 mₑ. At the edge's own wavevector, the next band lies 0.26 eV lower. Among the states within 0.1 eV of the edge, that vertical distance falls to zero.", "The remaining notes are on the crystal's structure and ground state.", "The crystal lies 47 meV per atom above another structure of this formula, one from the Materials Project in space group P2_1/c."]}, "run_times": {"this_property": ["r²SCAN single point with band energies, 2 runs (10 atoms, 72 k-points): 15 s (bands at 1 k-point) and 22 s (bands at 108 k-points) on 4 vCPUs (Intel Xeon).", "r²SCAN single point with band energies, 4 runs (10 atoms, 72 k-points): from 6 s (bands at 282 k-points) to 8 s (bands at 320 k-points) on 16 vCPUs (AMD EPYC), summing to 29 s.", "BoltzTraP2, band interpolation and Boltzmann transport (10 atoms, 4 bands, 620 irreducible k-points): 7 s on 4 vCPUs (AMD EPYC).", "Together these used 11 vCPU-minutes."]}}